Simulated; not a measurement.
{"formula": "WFe2Be", "space_group": "Fm-3m", "property": "magnetic ground state among collinear orders", "method": {"name": "r²SCAN", "program": "dft", "known_error": "On metals of V to Ni other than oxides and halides in our tests, it told rightly whether a magnet has a net moment or is an antiferromagnet in 82 of 96, made strong magnets' net moments 14% too large on average, and gave moments to 13 of 22 that have no magnetic order."}, "notes": ["The moments are spins alone, and a site's is that within a sphere whose radius is about 0.4 of its atom's shortest bond.", "The values with spin–orbit coupling rest on a further run, with no atom moved and the spins started along c. All the others leave it out.", "r²SCAN puts the magnetic metals Cr, Fe and Co too low in energy beside many of their compounds, so one that has been made can seem unstable, most of all where that element is among its competing phases.", "r²SCAN can give a metal moments that are too large, or that the real one lacks, and can choose the wrong order."], "caution": "Some of these results are doubtful; see the notes after them.", "values": {"magnetic_order": "antiferromagnetic", "kind_of_order_is_decided_in_this_method": false, "net_moment_μB_per_formula_unit": 0.0, "site_moments_μB": {"Fe": [2.02, -2.02]}, "with_spin_orbit": {"sizes_of_spin_moments_μB": {"Fe": 1.98}}, "without_it_on_the_same_k_points": {"sizes_of_spin_moments_μB": {"Fe": 2.01}}, "list_of_orders": [{"order": "the ground state's order (spins opposed in 1/3 of the Fe–Fe pairs at 2.86 Å)", "energy_meV_per_magnetic_atom": -62}, {"order": "no moments", "energy_meV_per_magnetic_atom": 0}]}, "structure": {"cell": {"a": 5.724}, "sites": [["W", "4a", 0, 0, 0], ["Fe", "8c", 0.25, 0.25, 0.25], ["Be", "4b", 0.5, 0.5, 0.5]], "relaxed_in": "r²SCAN", "starting_structure": "a calculated one from the Alexandria database"}, "ground_state": {"method": "r²SCAN", "program": "dft", "energy_above_hull_meV_per_atom": 225}, "notes_on_the_results": {"notes": ["By their coarse meshes of k-points, the list's energies can be several meV off.", "The magnetic order is undecided, since the lowest states are too close to rank with confidence. The values are for one of them. Spins are opposed in 1/3 of the Fe–Fe pairs at 2.86 Å and in 2/3 at 4.05 Å. The spins form alternating (100) layers, 2.9 Å apart.", "This is the lowest state found from 18 collinear starts. The list's distances and energies, per Fe, are from rougher runs with fewer k-points, on one structure close to the final one. With the two compared states relaxed and with the full k-points, this state lies 3.3 meV per Fe below the state without moments.", "In its magnetic order, a distortion strains the crystal by up to 1.0%, which is averaged out in the structure that is given."]}}